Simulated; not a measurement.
{"formula": "Ba2GdInTe5", "space_group": "Cmc2_1", "property": "relaxed structure and ground state", "method": {"name": "optB86b-vdW", "program": "VASP 6.6.1", "in_general": "The crystal is relaxed with density functional theory in VASP, a plane-wave PAW code, using optB86b-vdW, a nonlocal van der Waals functional, with spin. DFT starts from a learned potential's guess (PET-MAD or PET-OMat) where that lies near the starting structure, and from the starting structure too where the guess goes far. A few collinear magnetic orders are tried wherever a moment survives, and the relaxation keeps the starting symmetry unless such an order lowers it. All this is at 0 K, for perfectly ordered crystals, without zero-point energy, spin–orbit coupling or a Hubbard U. VASP gives the energies, forces and stresses, and our own optimiser moves the atoms and the cell, with the stress corrected for the finite cutoff.", "caveats": ["Spin–orbit coupling, which is left out, may narrow or close this gap. In our tests on 257 tellurides, pooled over methods from PBE and r²SCAN to hybrids and G₀W₀, it took 0.2 eV off the gap in the median, and up to 0.6."]}, "caution": "Some of these results are doubtful; see the notes after them.", "structure": {"cell": {"a": 4.565, "b": 20.199, "c": 14.099}, "sites": [["Ba", "4a", 0, 0.1193, 0], ["Ba", "4a", 0, 0.1298, 0.3664], ["Gd", "4a", 0, 0.2083, 0.6663], ["In", "4a", 0, 0.4445, 0.2474], ["Te", "4a", 0, 0.048, 0.6272], ["Te", "4a", 0, 0.2928, 0.0203], ["Te", "4a", 0, 0.3096, 0.3218], ["Te", "4a", 0, 0.3575, 0.6812], ["Te", "4a", 0, 0.4954, 0.9232]], "relaxed_in": "optB86b-vdW", "starting_structure": "a measured one from the Crystallography Open Database", "before_relaxation": {"space_group": "Cmc2_1", "cell": {"a": 4.501, "b": 20.064, "c": 14.078}, "sites": [["Ba", "4a", 0, 0.1191, 0], ["Ba", "4a", 0, 0.1308, 0.3674], ["Gd", "4a", 0, 0.2091, 0.6648], ["In", "4a", 0, 0.4442, 0.2483], ["Te", "4a", 0, 0.0499, 0.631], ["Te", "4a", 0, 0.292, 0.0218], ["Te", "4a", 0, 0.3097, 0.3166], ["Te", "4a", 0, 0.3562, 0.6818], ["Te", "4a", 0, 0.4959, 0.9207]]}}, "values": {"volume_Å3_per_atom": 36.11, "density_g_per_cm3": 6.05, "formation_energy_eV_per_atom": -1.353, "band_gap_eV": 0.54, "least_direct_gap_eV": 0.54, "magnetic_order": "ferromagnetic", "net_spin_moment_μB_per_formula_unit": 7.0, "largest_atomic_spin_moment_μB": 6.9}, "measured": ["The calculation began from the structure of COD 4330903 (Yin et al., Inorganic Chemistry, 2012, doi:10.1021/ic301655e)."], "notes_on_the_results": {"notes": ["Relaxed Ba₂GdInTe₅: space group Cmc2_1, 18 atoms in the primitive cell, 36.11 Å³ per atom, 6.05 g/cm³", "Neighbours: Ba1 and Ba2 have 8 Te at 3.46 to 4.03 Å. Gd has 6 Te at 3.02 to 3.28 Å [GdTe₆ octahedron, angles 83 to 96°]. In has 4 Te (1 at 2.76, 2 at 2.85 and 1 at 2.92 Å) [InTe₄, with angles of 95, 105, 107 and 121°]. Te1 has 2 In at 2.85 Å (107° apart), 1 Gd at 3.28 Å and 2 Ba at 3.83 and 4.03 Å. Te2 has 2 Gd at 3.07 Å (96° apart) and 3 Ba at 3.52 Å. Te3 has 1 In at 2.92 Å, 2 Gd at 3.19 Å and 3 Ba at 3.69 Å. Te4 has 1 Gd at 3.02 Å and 4 Ba (2 at 3.46 and 2 at 3.48 Å). Te5 has 1 In at 2.76 Å and 4 Ba (2 at 3.50 and 2 at 3.56 Å).", "Formation energy: −1.353 eV per atom, from bcc Ba (space group Im-3m), hcp Gd (space group P6_3/mmc, antiferromagnetic in optB86b-vdW, unlike the real metal), tetragonal In (space group I4/mmm) and trigonal Te (space group P3_121).", "Magnetism: undecided, since the lowest states are too close to rank with confidence. One has opposed spins and no net moment, and the results here are for another, which is ferromagnetic, with a net moment of 7.00 μB per formula unit (μ₀M = 0.251 T). The moments within atomic spheres, whose radii are about 0.4 of each atom's shortest bond and so grow with it, are Gd 6.90 μB.", "No state is clearly lower than this one, of those found from seven collinear starts. On the structure relaxed from parallel spins, rougher runs with fewer k-points give the states these energies in meV per Gd, by the share of Gd–Gd pairs that are opposed: all at 4.57 Å, half at 7.59 Å and half at 10.34 Å, −3.1; none at 4.57 Å, half at 7.59 Å and all at 10.34 Å, −0.5; none at 4.57 Å, all at 7.59 Å and all at 10.34 Å, −0.4; none at 4.57 Å, all at 7.59 Å and none at 10.34 Å, −0.3; parallel, 0. With each relaxed and with the full k-points, the best other state lies 3.0 meV per Gd lower. That is within these runs' error, and here parallel spins are shown. The list leaves out further states, from −0.3 up.", "Band gap (optB86b-vdW): 0.54 eV, direct, at Γ. Both edges belong to the majority spin. Spin–orbit coupling, which is left out, may narrow or close this gap. In our tests on 257 tellurides, pooled over methods from PBE and r²SCAN to hybrids and G₀W₀, it took 0.2 eV off the gap in the median, and up to 0.6."]}, "run_times": {"this_calculation": ["The learned potential PET-OMat, first guess at the structure, which DFT may not use (18 atoms): 18 s on 4 vCPUs (AMD EPYC).", "VASP, optB86b-vdW single point, 11 runs (spin-polarised): from 3.5 min (18 atoms, 24 k-points, light settings) to 1.8 h (36 atoms, 12 k-points, light settings) on 32 vCPUs, summing to 5.9 h.", "The learned potential PET-OMat, finite-difference Hessian to precondition DFT's relaxation, 4 runs: from 12 s (18 atoms) to 16 s (36 atoms) on 4 vCPUs (AMD EPYC), summing to 57 s.", "VASP, optB86b-vdW relaxation, 4 runs (spin-polarised): from 24 min (18 atoms, 40 k-points, 3 steps) to 4.9 h (36 atoms, 20 k-points, 3 steps) on 32 vCPUs, summing to 8.5 h.", "VASP, optB86b-vdW single point with band energies (18 atoms, 40 k-points, bands at 70 k-points, spin-polarised): 36 min on 32 vCPUs (AMD EPYC).", "Together these used 480 vCPU-hours."]}}